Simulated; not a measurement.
{"formula": "Hf2CoRhBi2", "space_group": "Pm", "property": "relaxed structure and formation energy", "method": {"name": "r²SCAN", "program": "dft", "known_error": "On compounds other than oxides and halides in our tests, it missed measured formation enthalpies by 0.06 eV per atom and volumes by 1.6% on average. Its competing phases and elements may have used any of our builds. Put on one zero, their energies agreed within 0.13 meV per atom in nine of ten, but about one magnetic run in fifty ended in another state."}, "notes": ["A learned potential took the relaxation's first steps, and DFT finished it. No distortion of lower symmetry was looked for, except any that an order of spins or orbitals brings, so the crystal may be unstable against one.", "The values with spin–orbit coupling rest on a further run, with no atom moved. All the others leave it out. In our tests on four compounds of Pb, formation energies lay 0.12 eV per atom below measured enthalpies on average without the coupling, and 0.03 below with it.", "The hull is built from a list of measured and predicted phases of these elements, in the same method. Most of those were relaxed by a learned potential and then loosely by DFT, which in a few left the potential's cell as it was.", "In our tests the cohesive energies of 22 transition metals missed by 0.4 eV per atom on average, and a compound carries its elements' errors in proportion.", "Without spin–orbit coupling, which lowers free atoms of Tl, Pb, Bi and Po, the cohesive energy is too high.", "A label such as Hf1 counts that element's sites, in the structure's order.", "Our list of phases has no other structure of this formula, so none was compared.", "r²SCAN puts the magnetic metals Cr, Fe and Co too low in energy beside many of their compounds, so one that has been made can seem unstable, most of all where that element is among its competing phases. In our tests, the formation energies of CoSb, Co₂P, Zr₂Co, HfCo₂, FeGe, FeSi and Cr₃Si lay about 0.1 to 0.2 eV per atom above measured ones, but those of Pt's alloys with Cr or Fe (CrPt₃, FePt, FePt₃ and Fe₃Pt) lay about as far below."], "caution": "Some of these results are doubtful; see the notes after them.", "values": {"formation_energy_eV_per_atom": -0.519, "energy_above_hull_meV_per_atom": 10, "cohesive_energy_eV_per_atom": 5.1, "band_gap_eV": 0.81, "gap_is_direct": false, "least_direct_gap_eV": 0.91, "density_g_per_cm3": 12.62, "volume_Å3_per_atom": 20.55, "magnetic_order": "none", "formation_energy_with_spin_orbit_eV_per_atom": -0.472, "band_gap_with_spin_orbit_eV": 0.77, "least_direct_gap_with_spin_orbit_eV": 0.86, "dimensions_of_bonding": 3, "is_polar": true, "nearest_neighbours_Å": {"Hf–Co": 2.64, "Co–Bi": 2.66, "Hf–Rh": 2.71, "Rh–Bi": 2.74}, "neighbours": {"Hf1": "4 Co (1 at 2.68, 2 at 2.71 and 1 at 2.72 Å) and 6 Bi (1 at 3.07, 3 at 3.08 and 2 at 3.09 Å)", "Hf2, Hf5 and Hf8": "2 Co at 2.68 to 2.71 Å, 2 Rh at 2.73 to 2.80 Å and 6 Bi at 3.04 to 3.26 Å", "Hf3, Hf4 and Hf6": "1 Co at 2.64 to 2.69 Å, 3 Rh at 2.71 to 2.79 Å and 6 Bi at 3.09 to 3.24 Å", "Hf7": "3 Co at 2.70 Å, 1 Rh at 2.72 Å and 6 Bi at 3.07 to 3.17 Å", "Co1, Co2, Co3 and Co4": "4 Bi at 2.66 to 2.69 Å and 4 Hf at 2.64 to 2.72 Å", "Rh1, Rh2, Rh3 and Rh4": "4 Hf at 2.71 to 2.80 Å and 4 Bi at 2.74 to 2.76 Å", "Bi1": "1 Co at 2.68 Å, 3 Rh at 2.75 Å and 6 Hf (1 at 3.09, 2 at 3.10 and 3 at 3.22 Å)", "Bi2, Bi5 and Bi8": "3 Co at 2.66 to 2.69 Å, 1 Rh at 2.76 Å and 6 Hf at 3.07 to 3.17 Å", "Bi3, Bi4 and Bi6": "2 Co at 2.66 to 2.68 Å, 2 Rh at 2.75 to 2.76 Å and 6 Hf at 3.04 to 3.26 Å", "Bi7": "4 Rh (3 at 2.74 and 1 at 2.76 Å) and 6 Hf (2 at 3.16, 3 at 3.18 and 1 at 3.19 Å)"}, "lowest_mixture_of_other_formulas": [{"formula": "HfCoBi", "space_group": "F-43m", "share_of_atoms": 0.5, "formation_energy_eV_per_atom": -0.322, "structure_is_by_analogy": true}, {"formula": "HfRhBi", "space_group": "F-43m", "share_of_atoms": 0.5, "formation_energy_eV_per_atom": -0.737, "structure_is_from": "Alexandria"}], "energy_above_that_mixture_meV_per_atom": 10}, "structure": {"cell": {"a": 7.685, "b": 4.428, "c": 14.708, "beta": 99.89}, "sites": [["Hf", "1a", 0, 0, 0], ["Hf", "1a", 0.2451, 0, 0.7515], ["Hf", "1a", 0.4939, 0, 0.502], ["Hf", "1a", 0.7467, 0, 0.2444], ["Hf", "1b", 0.0018, 0.5, 0.5026], ["Hf", "1b", 0.2457, 0.5, 0.2448], ["Hf", "1b", 0.4994, 0.5, 0.0019], ["Hf", "1b", 0.7544, 0.5, 0.7537], ["Co", "1a", 0.1856, 0, 0.5647], ["Co", "1a", 0.6864, 0, 0.0623], ["Co", "1a", 0.9392, 0, 0.815], ["Co", "1b", 0.186, 0.5, 0.0614], ["Rh", "1a", 0.4325, 0, 0.3091], ["Rh", "1b", 0.4361, 0.5, 0.8144], ["Rh", "1b", 0.686, 0.5, 0.5655], ["Rh", "1b", 0.9357, 0.5, 0.3093], ["Bi", "1a", 0.1235, 0, 0.3798], ["Bi", "1a", 0.3711, 0, 0.1188], ["Bi", "1a", 0.6333, 0, 0.8787], ["Bi", "1a", 0.882, 0, 0.6299], ["Bi", "1b", 0.1183, 0.5, 0.8779], ["Bi", "1b", 0.3651, 0.5, 0.6247], ["Bi", "1b", 0.6234, 0.5, 0.3753], ["Bi", "1b", 0.8723, 0.5, 0.1187]], "relaxed_in": "r²SCAN", "before_relaxation": {"source": "a calculated one from the Open Quantum Materials Database", "space_group": "Pm", "cell": {"a": 7.733, "b": 4.456, "c": 14.801, "beta": 99.89}, "sites": [["Hf", "1a", 0, 0, 0], ["Hf", "1a", 0.2455, 0, 0.7515], ["Hf", "1a", 0.4949, 0, 0.5019], ["Hf", "1a", 0.7473, 0, 0.2444], ["Hf", "1b", 0.0022, 0.5, 0.5025], ["Hf", "1b", 0.2461, 0.5, 0.2447], ["Hf", "1b", 0.4991, 0.5, 0.0017], ["Hf", "1b", 0.754, 0.5, 0.7534], ["Co", "1a", 0.1863, 0, 0.5646], ["Co", "1a", 0.6863, 0, 0.0623], ["Co", "1a", 0.939, 0, 0.8148], ["Co", "1b", 0.186, 0.5, 0.0613], ["Rh", "1a", 0.4332, 0, 0.309], ["Rh", "1b", 0.4359, 0.5, 0.8143], ["Rh", "1b", 0.6866, 0.5, 0.5653], ["Rh", "1b", 0.9364, 0.5, 0.3092], ["Bi", "1a", 0.1243, 0, 0.3799], ["Bi", "1a", 0.3712, 0, 0.1186], ["Bi", "1a", 0.6335, 0, 0.8787], ["Bi", "1a", 0.8829, 0, 0.6299], ["Bi", "1b", 0.1178, 0.5, 0.8777], ["Bi", "1b", 0.3653, 0.5, 0.6245], ["Bi", "1b", 0.6241, 0.5, 0.3752], ["Bi", "1b", 0.8722, 0.5, 0.1185]]}}, "notes_on_the_results": {"notes": ["The formation energy is relative to hcp Hf, ferromagnetic fcc Co (lower in r²SCAN than its usual form), fcc Rh and rhombohedral Bi.", "No moments survive from a start with parallel spins.", "The band gap is indirect, from Γ to the zone-boundary point k = (0.5, 0.5, −0.5). The least direct gap lies at Γ. Here k is in the reciprocal axes of the conventional cell.", "Spin–orbit coupling changes the gap by at most a third, and on average narrows the direct gaps by under a third of the least one, so the bands are taken not to be inverted by it. Its band edges weren't searched for again with spin–orbit coupling, so its gap with that may be too wide.", "Spin–orbit coupling narrows the gap in r²SCAN little, if at all. In our tests on such compounds of Pb, Bi or Po, that gap was typically 20 to 30% narrower than HSE06's, which may itself be too wide."]}, "run_times": {"relaxation_and_ground_state": ["The learned potential PET-OMat, first guess at the structure, which DFT may not use (24 atoms): 9 s on 4 vCPUs (Intel Xeon).", "r²SCAN single point, 2 runs (24 atoms): 56 s (30 k-points) and 61 s (18 k-points, spin-polarised) on 4 vCPUs (AMD EPYC).", "r²SCAN single point, 2 runs (24 atoms): 34 s (84 k-points) and 49 s (96 k-points) on 16 vCPUs (AMD EPYC).", "r²SCAN relaxation (24 atoms, 40 k-points, 5 steps): 40 s on 16 vCPUs (AMD EPYC).", "r²SCAN single point with band energies, 2 runs (24 atoms, 60 k-points): 32 s (bands at 10 k-points) and 80 s (bands at 92 k-points) on 16 vCPUs (AMD EPYC).", "r²SCAN+SOC single point with band energies (24 atoms, 30 k-points, bands at 11 k-points): 95 s on 16 vCPUs (AMD EPYC).", "Together these used 96 vCPU-minutes."]}}